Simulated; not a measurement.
{"formula": "Sr2Pt4Ga3As", "space_group": "P-4m2", "property": "plasma frequency and Fermi velocity", "method": {"name": "r²SCAN", "program": "The DFT code and BoltzTraP2 26.3.1", "known_error": "In our tests on 28 metals, its plasma frequencies missed the measured ones by 13% in the median and were mostly too high, most of all in the magnets Fe and FeSn, at 1.7 and 2.6 times the measured."}, "notes": ["BoltzTraP2 interpolated the bands from 115 irreducible k-points. The sums over the Fermi surface are at 300 K, without spin–orbit coupling. The plasma frequency is Drude's, unscreened. All electrons are taken to have one mean free path λ, which isn't calculated. Correlations that make electrons heavier are left out."], "structure": {"cell": {"a": 4.471, "c": 9.909}, "sites": [["Sr", "2g", 0, 0.5, 0.2504], ["Pt", "1a", 0, 0, 0], ["Pt", "1b", 0.5, 0.5, 0], ["Pt", "2g", 0, 0.5, 0.6223], ["Ga", "1c", 0.5, 0.5, 0.5], ["Ga", "2g", 0, 0.5, 0.8774], ["As", "1d", 0, 0, 0.5]], "relaxed_in": "r²SCAN", "starting_structure": "a calculated one from the Alexandria database"}, "values": {"plasma_frequency_eV": 4.14, "rms_fermi_velocity_1e5_m_per_s": 5.91, "resistivity_times_mean_free_path_1e-16_ohm_m2": 17.9, "lowest_plasma_frequency_eV": 2.17, "highest_plasma_frequency_eV": 4.83, "resistivity_times_mean_free_path_along_best_axis_1e-16_ohm_m2": 13.5, "resistivity_times_mean_free_path_along_worst_axis_1e-16_ohm_m2": 52.8}, "ground_state": {"method": "r²SCAN", "program": "dft", "energy_above_hull_meV_per_atom": 57, "magnetic_order": "none"}, "notes_on_the_results": {"notes": ["The plasma frequency is 4.83 eV in the ab plane and 2.17 along c, with a root mean square of 4.14. On their own k-mesh, these sums have 0.37 states per eV and atom at the Fermi level.", "The resistivity times λ is 13.5 × 10⁻¹⁶ Ω m² in the ab plane and 52.8 along c, with a harmonic mean of 17.9."]}, "run_times": {"this_property": ["r²SCAN single point with band energies (10 atoms, 256 k-points, bands at 50 k-points): 25 s on 4 vCPUs (AMD EPYC).", "r²SCAN single point with band energies, 2 runs (10 atoms, 256 k-points): 16 s (bands at 115 k-points) and 33 s (bands at 320 k-points) on 16 vCPUs (AMD EPYC).", "BoltzTraP2, band interpolation and Boltzmann transport, 2 runs (10 atoms, 8 bands): 4 s (50 irreducible k-points) and 4 s (115 irreducible k-points) on 4 vCPUs (AMD EPYC).", "Together these used 15 vCPU-minutes."]}}